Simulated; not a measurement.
{"formula": "BaMnAsO6", "space_group": "P312", "property": "plasma frequency and Fermi velocity", "method": {"name": "r²SCAN+U (U = 1.7 eV on Mn)", "program": "The DFT code and BoltzTraP2 26.3.1", "known_error": "In our tests on 28 metals, its plasma frequencies missed the measured ones by 13% in the median and were mostly too high, most of all in the magnets Fe and FeSn, at 1.7 and 2.6 times the measured."}, "notes": ["BoltzTraP2 interpolated the bands from 570 irreducible k-points. The sums over the Fermi surface are at 300 K, without spin–orbit coupling. The plasma frequency is Drude's, unscreened. All electrons are taken to have one mean free path λ, which isn't calculated. Correlations that make electrons heavier are left out.", "These figures depend on the U, and this method can leave a real Mott insulator metallic.", "These are the figures of the magnetic order that is given, and can change much with that order.", "The remaining notes are on the crystal's structure and ground state.", "r²SCAN+U can choose the wrong magnetic order, or give one to a crystal that really has none."], "caution": "Some of these results are doubtful; see the notes after them.", "structure": {"cell": {"a": 4.936, "c": 5.832}, "sites": [["Ba", "1a", 0, 0, 0], ["Mn", "1d", "1/3", "2/3", 0.5], ["As", "1f", "2/3", "1/3", 0.5], ["O", "6l", 0.394, 0.0072, 0.3193]], "relaxed_in": "r²SCAN+U (U = 1.7 eV on Mn)", "starting_structure": "a calculated one from the Alexandria database"}, "values": {"plasma_frequency_eV": 0.29, "rms_fermi_velocity_1e5_m_per_s": 0.77, "resistivity_times_mean_free_path_1e-16_ohm_m2": 467, "lowest_plasma_frequency_eV": 0.29, "highest_plasma_frequency_eV": 0.3, "resistivity_times_mean_free_path_along_best_axis_1e-16_ohm_m2": 426, "resistivity_times_mean_free_path_along_worst_axis_1e-16_ohm_m2": 490, "spin_polarisation_of_current_percent": 100}, "ground_state": {"method": "r²SCAN+U", "program": "dft", "energy_above_hull_meV_per_atom": 121, "magnetic_order": "ferromagnetic"}, "notes_on_the_results": {"notes": ["The plasma frequency is 0.30 eV in the ab plane and 0.29 along c, with a root mean square of 0.29.", "The resistivity times λ is 490 × 10⁻¹⁶ Ω m² in the ab plane and 426 along c, with a harmonic mean of 467.", "The mean plasma frequency is 0.29 eV for the majority spin and 0.00 eV for the minority spin, which add in squares. In these sums the two spins have 0.08 and 0.00 states per eV and atom. With one relaxation time, the current's spin polarisation is 100%, in favour of the majority spin.", "In this method it has few carriers, whose number rests on a slight overlap of the bands, so these figures are only rough.", "The remaining notes are on the crystal's structure and ground state.", "The Mn ions lie on a symmetry axis and, by a rough count from the net moment, may have their d level partly filled, and no run started from a Jahn–Teller distortion that alternates from ion to ion. So r²SCAN+U could have missed a gap that needs such a distortion, or an order of the orbitals or charges.", "The crystal comes out as a metal with its U, which suits insulators: a U favours moments, and an order of charges or orbitals that would open a gap can be missed."]}, "run_times": {"this_property": ["r²SCAN+U single point with band energies, 5 runs (9 atoms, 10×10×10 k-mesh, spin-polarised): from 21 s (bands at 196 k-points) to 44 s (bands at 570 k-points) on 16 vCPUs, summing to 2.3 min.", "BoltzTraP2, band interpolation and Boltzmann transport, 3 runs (9 atoms, 4 bands): from 4 s (88 irreducible k-points) to 4 s (570 irreducible k-points) on 4 vCPUs (AMD EPYC), summing to 12 s.", "Together these used 38 vCPU-minutes."]}}